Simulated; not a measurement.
{"formula": "TaMnZn", "space_group": "R-3m", "property": "Bader charges", "method": {"name": "r²SCAN, with Bader's analysis of the density", "program": "our DFT code", "known_error": "In our tests on over 100 crystals, our DFT code's and VASP's mean charges of an element differed by 0.01 e in the median, and by about 0.3 e at most, in perchlorates, where our DFT code's match a calculation with all the electrons."}, "notes": ["Sites are numbered by element in the order of the structure's list, and are given only where an element's atoms differ by 0.05 e or more.", "A Bader charge is not an oxidation state: in a salt it's usually smaller, and in an alloy it also counts how the atoms share the space.", "Our own script averages the atoms' charges, and gives any maximum of the density on a bond between two like atoms of a non-metal or metalloid to those atoms.", "Electrons between the atoms, as in an electride, count as an atom's unless the density has a maximum there.", "The values leave out spin–orbit coupling.", "The remaining notes are on the crystal's structure and ground state.", "A non-collinear magnetic order, of which none was calculated, may be lower.", "r²SCAN can give a metal moments that are too large, or that the real one lacks, and can choose the wrong order."], "caution": "The crystal's structure or ground state is in some doubt; see the notes after the results.", "structure": {"cell": {"a": 4.979, "c": 36.421}, "sites": [["Ta", "6c", 0, 0, 0.238], ["Ta", "6c", 0, 0, 0.3212], ["Ta", "6c", 0, 0, 0.4547], ["Mn", "18h", 0.1644, 0.8356, 0.6113], ["Zn", "3a", 0, 0, 0], ["Zn", "6c", 0, 0, 0.1112], ["Zn", "9d", 0.5, 0, 0.5]], "relaxed_in": "r²SCAN", "starting_structure": "a calculated one from the Alexandria database"}, "values": {"mean_charges_e": {"Ta": 0.61, "Mn": -0.2, "Zn": -0.41}, "charges_of_unlike_sites_e": {"Zn1": -0.58, "Zn2": -0.42, "Zn3": -0.34}, "mean_basin_volumes_Å3": {"Ta": 16.9, "Mn": 12.9, "Zn": 13.6}}, "ground_state": {"method": "r²SCAN", "program": "our DFT code", "energy_above_hull_meV_per_atom": 33, "magnetic_order": "antiferromagnetic"}, "notes_on_the_results": {"notes": ["The remaining notes are on the crystal's structure and ground state.", "In its magnetic order, a distortion strains the crystal by up to 0.5% and shifts atoms by up to 0.03 Å, which is averaged out in the structure that is given."]}, "run_times": {"this_property": ["Our DFT code, r²SCAN single point with Bader charges (36 atoms, 200 k-points, spin-polarised): 2.2 min on 16 vCPUs (AMD EPYC)."]}}